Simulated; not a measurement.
{"formula": "K2AgAuCl6", "space_group": "C2/m", "property": "refractive index and optical absorption", "method": {"name": "r²SCAN+rVV10 by independent particles, moved to HSE06's gap, without excitons, local fields, phonons or spin–orbit coupling", "program": "dft", "known_error": "In our tests on 54 crystals with direct gaps over 1.2 eV, it missed the refractive index measured below the gap by 3% on average, while Abbe numbers were about a quarter too high, and absorption near the edge was often only half the measured."}, "notes": ["If p, d or f levels of Au form a band edge, spin–orbit coupling mixes them, which can shrink the spread between polarisations.", "Coordinates of k are in the reciprocal axes of the conventional cell.", "The remaining notes are on the crystal's structure and ground state.", "r²SCAN+rVV10 puts Cu's and Ag's filled d levels too high, so such a compound's gap is typically 1 to 2 eV too narrow, and can close."], "caution": "Some of these results are doubtful; see the notes after them.", "structure": {"cell": {"a": 9.841, "b": 10.106, "c": 6.981, "beta": 129.9}, "sites": [["K", "4g", 0, 0.2489, 0], ["Ag", "2c", 0, 0, 0.5], ["Au", "2d", 0, 0.5, 0.5], ["Cl", "4h", 0, 0.2676, 0.5], ["Cl", "4i", 0.1709, 0, 0.9472], ["Cl", "4i", 0.3264, 0, 0.6198]], "relaxed_in": "r²SCAN+rVV10", "starting_structure": "a calculated one from the Alexandria database"}, "values": {"refractive_index_at_long_wavelengths": 2.68, "electronic_permittivity": 7.48, "refractive_index_at_589_nm": 1.48, "refractive_index_at_589_nm_by_polarisation": {"along b": 0.63, "at 4° from a": 1.7, "nearly perpendicular to the ab plane": 2.11}, "birefringence_at_long_wavelengths": 1.371, "birefringence_at_589_nm": 1.481, "abbe_number": null, "onset_of_direct_absorption_at_1_per_μm_eV": 1.12, "onset_above_band_gap_eV": 0.15, "onset_of_direct_absorption_at_10_per_μm_eV": 1.21, "direct_absorption_at_589_nm_per_μm": 28, "efficiency_of_an_ideal_solar_cell_0.5_μm_thick_by_direct_absorption_percent": 27.4}, "ground_state": {"method": "r²SCAN+rVV10", "program": "dft", "energy_above_hull_meV_per_atom": 7, "magnetic_order": "none"}, "notes_on_the_results": {"notes": ["Every transition is moved up by 0.56 eV, which makes the least direct gap 1.12 eV, as in HSE06. The band gap in HSE06 is 0.97 eV, and without phonons nothing is absorbed between the two.", "The transition across r²SCAN+rVV10's least direct gap, at a point near k = (0.44, 0.44, −0.25), is allowed: its Kane energy 2|p|²/m is 1.40 eV, as a mean over polarisations.", "Some polarisation reaches 1 per μm at 1.12 eV, and at 1.43 eV all of them do, a spread of 0.31 eV. The first polarisation lies along b and the last perpendicular to the ab plane, 90° apart.", "Up to 8 eV, the mean ε₂, smoothed by 0.1 eV, has peaks of 11 at 1.5 eV, 4.8 at 2.6 eV and 2.7 at 6.0 eV.", "Light of 589 nm lies above the direct gap, so the index there is the real part of a complex one, which we haven't tested and which can change fast with the wavelength. The mean index rises by 0.0588 from 656 to 486 nm, for an Abbe number of 8.0, which doesn't count, since the crystal absorbs at or near those wavelengths.", "The mean indices, the absorption, its onsets and the efficiency are from n and k averaged over the three principal polarisations, whose permittivities are the eigenvalues of the complex tensor. The electronic permittivity is the mean of those eigenvalues in the static limit, and so needn't be the mean index squared. At 589 nm the three polarisations have indices of 0.63, 1.71 and 2.09, and coefficients 4πk/λ of 36, 44 and 3.3 per μm. The principal polarisations aren't all linear here, so their indices differ from those of linear ones, which give the birefringence. The onsets that are given for single polarisations are for linear ones, which needn't be these. Where the polarisations differ much, a real film or powder can be far from their mean, depending on its grains' size and orientation. Strong transitions at lower photon energies push at least one polarisation's ε₁ near or below zero there. Local fields and those transitions' lifetimes would move and weaken that resonance, so the values at this wavelength are only rough.", "Sunlight (AM1.5G) offers 49.8 mA/cm² above the band gap of 0.97 eV, of which a film 500 nm thick on a mirror, with no reflection at its front, absorbs 43.8 by direct transitions. With only the radiative loss of a perfect absorber with that gap, a film's efficiency would be 27.4%.", "Spin–orbit coupling, which is left out, widens the band gap by 0.05 eV, but hardly changes the least direct one.", "The onsets share the error of HSE06's gap. In our one test on a compound with trivalent Cu, Ag or Au, the mixed-valent AgO, HSE06's gap was a few tenths of an eV narrower than the measured one. But that measurement is probably of its wider, direct gap, so the test may show no error. HSE06 often overstates other metals' gaps between d levels."]}, "run_times": {"this_property": ["HSE06 single point with band energies (10 atoms, 60 k-points, bands at 4 k-points): 43 s on 16 vCPUs (Intel Xeon).", "HSE06 single point (10 atoms, 60 k-points): 24 s on 16 vCPUs (Intel Xeon).", "r²SCAN+rVV10 single point with independent-particle optics (10 atoms, 5×5×5 k-mesh, 98 bands, k·p interpolation between the k-points): 87 s on 4 vCPUs (Intel Xeon).", "r²SCAN+rVV10 single point with independent-particle optics (10 atoms, 5×5×5 k-mesh, 1 k-point for the optics, 16 empty bands): 55 s on 4 vCPUs (Intel Xeon).", "Together these used 27 vCPU-minutes."]}}